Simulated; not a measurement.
{"formula": "AlTaO4", "space_group": "Pbcn", "property": "point defect", "of": {"defect": "interstitial Ta"}, "method": {"name": "r²SCAN supercell at one k-point, searched from several starting structures in PBEsol, corrected for its size, and set against HSE06's band edges", "program": "VASP 6.6.1, with our DFT code for the band edges and the permittivity, and pydefect 0.10.1 for the correction", "known_error": "This sort of defect wasn't checked systematically, but donors' levels deeper than 0.1 eV were 0.4 eV from measured ones on average, and anion vacancies' 0.6 eV; formation energies were 0.5 eV off for Schottky and Frenkel pairs, nearly all in halides, and a like calculation of neutral oxygen vacancies was 0.8 eV off."}, "notes": ["Charges from +5 to −1 were calculated, in a supercell of 96 atoms whose images lie 9.5 Å apart. There, at one mean-value k-point, away from Γ, VASP relaxed 22 defect structures with PBEsol, and then, with r²SCAN, the best at each charge that the defect held. A relaxation stops, often at its first step in the second functional, once it is predicted to gain under 4 meV more in the first or 8 meV in the second, and that gain is counted. One that runs out of steps may have up to 50 meV left. The size correction (after Kumagai and Oba) uses a static permittivity of 17 to 46 by axis.", "The remaining notes are on the crystal's structure and ground state.", "In a wide-gap oxide of Ti, V, Nb, Ta, Mo or W, the gap in r²SCAN is typically 0 to 15% below the measured edge of absorption, by our tests."], "caution": "Some of these results are doubtful; see the notes after them.", "structure": {"cell": {"a": 4.473, "b": 11.286, "c": 4.759}, "sites": [["Al", "4c", 0, 0.0651, 0.25], ["Ta", "4c", 0, 0.3319, 0.25], ["O", "8d", 0.2261, 0.1873, 0.081], ["O", "8d", 0.2329, 0.0573, 0.5771]], "relaxed_in": "r²SCAN", "starting_structure": "a measured one from the Crystallography Open Database"}, "values": {"host_band_gap_eV": 4.96, "stable_charges": [5, 3, 1, 0, -1], "further_charges_may_be_stable": true, "transition_levels": [{"charges": "+5/+3", "above_valence_band_eV": 3.77, "below_conduction_band_eV": 1.19}, {"charges": "+3/+1", "above_valence_band_eV": 3.84, "below_conduction_band_eV": 1.12}, {"charges": "+1/0", "above_valence_band_eV": 4.0, "below_conduction_band_eV": 0.96}, {"charges": "0/-1", "above_valence_band_eV": 4.09, "below_conduction_band_eV": 0.87}], "formation_energy_with_fermi_level_at_valence_band_top_eV": {"+5": -14.87, "+4": -11.08, "+3": -7.33, "+2": -3.37, "+1": 0.35, "0": 4.34, "-1": 8.44}, "formation_energy_with_fermi_level_in_mid_gap_eV": -2.47, "growth_for_these_energies": {"favours_the_defect": "most", "chemical_potentials_from_elements_at_0_K_eV": {"Ta": -0.05}, "in_equilibrium_with": ["solid Al₂O₃ from the Materials Project", "solid Al₂Ta₆O₁₁ from our own calculations"]}, "opposite_growth": {"chemical_potentials_from_elements_at_0_K_eV": {"Ta": -8.23}, "in_equilibrium_with": ["O₂ gas at 1000 K and 1 bar", "solid Al₂O₃ from the Materials Project"], "adds_to_formation_energy_eV": 8.18}, "unpaired_electrons": {"+5": 0, "+3": 0, "+1": 0, "0": 1, "-1": 0}, "capture_of_a_carrier": {"charge_before": 1, "captures": "hole", "zero_phonon_line_eV": 3.71, "relaxation_energy_eV": 0.71, "mean_phonon_energy_meV": 73, "huang_rhys_factor": 9.7, "classical_barrier_to_nonradiative_capture_eV": 3.19, "emission_peak_if_radiative_eV": 3.01, "emission_width_at_300_K_eV": 0.57}}, "ground_state": {"method": "r²SCAN", "program": "our DFT code", "energy_above_hull_meV_per_atom": 0, "magnetic_order": "none"}, "notes_on_the_results": {"notes": ["Aligned by the mean electrostatic potential, HSE06's valence-band top lies 0.79 eV below r²SCAN's, and its conduction-band bottom 0.28 eV above r²SCAN's, whose gap is 3.88 eV with the supercell's settings. These values leave out spin–orbit coupling, which narrows the ground state's gap by 0.02 eV. Unless it is said below, a deep level stays put while those edges move, so its depth changes by that edge's shift.", "The level (+5/+3) takes more than one electron at once, but there the charge +4 lies 0.02 eV higher, so near that a negative U isn't shown. The level (+3/+1) takes more than one electron at once (negative U), and there the charge +2 lies 0.12 eV higher.", "At a charge of +3, it has 6 O at 1.89 to 2.23 Å, and one Al atom has moved 2.0 Å away from it. At a charge of +1, it has 6 O at 1.99 to 2.11 Å. At a charge of +5, it has 6 O at 1.87 to 2.14 Å, and one Al atom has moved 2.0 Å away from it. At a charge of 0, with one unpaired electron and 78% of the atoms' spin on two Ta, it has 6 O at 2.04 to 2.11 Å. At a charge of −1, it has 6 O at 2.11 Å.", "From its element at 0 K, whatever else that would form, it costs 0.05 eV less.", "At a charge of +1 the defect can capture a hole from the valence-band top, which frees 3.71 eV. The atoms then move, by 2.0 amu^½ Å in mass-weighted distance, and give 0.71 eV to phonons, so the emission peaks at 3.01 eV. Of that relaxation, 0.34 eV is the correction for the cell's size, mostly for the ions' polarisation beyond it. The motion and its forces are only those within the cell. By the forces that set off that motion, the phonons' mean energy is 73 meV, and so the Huang–Rhys factor is 9.7. That makes the band 0.54 eV wide at half its height in the cold, and 0.57 eV at 300 K. The two states' parabolas cross 3.2 eV up, which is the classical barrier to capture without light. Any error in HSE06's gap passes into these energies. This capture is at the level (+2/+1), 3.71 eV above the valence-band top and 1.24 eV below the conduction-band bottom. That isn't among the levels above, since the state at a charge of +2 misses being stable by 0.12 eV where it comes nearest. In that state, with one unpaired electron and 81% of the atoms' spin on two Ta, it has 6 O at 1.98 to 2.10 Å. Stiff modes rule the phonons' mean energy, so the Huang–Rhys factor is a lower bound. The hole is taken from its band's edge, though by this method it first traps itself in this crystal, by 0.70 eV, which would lower the zero-phonon line by as much. In our tests in GaN, this method's emission peaks were 0.15 to 0.9 eV too low.", "Where Ta has a partly filled d or f shell, its levels are less sure, since r²SCAN misplaces such a shell. At a charge of +5 the correction for the cell's size is 1.8 eV. It takes the charge as a point, and hasn't been tested here at so high a charge, so what rests on that state is less sure than usual.", "O₂ is taken as no richer than at 1000 K and 1 bar, and all else is at 0 K. With the Fermi level less than 2.97 eV above the valence-band top its energy is below zero, so it would form until it had pushed the Fermi level back.", "The size correction reaches 1.8 eV, so the energy at a charge of +5 is less sure. The charge 0 is stable by only 0.05 eV, which is within this method's error, so it may not be stable at all. Each charge's spin was chosen in PBEsol, at a k-point that splits degenerate levels, so a higher one may be the true one. Only its likeliest places were calculated, so a lower one may have been missed. At a charge of +3 and +5 it has pushed one Al so far that it may have taken that atom's site, and left that atom as the interstitial. The two may then cost less apart. Only the nearest neighbours are listed, so longer bonds may be left out. In such a compound of Ta, HSE06's gap may be too wide as well as too narrow, and the levels' depths err with it. The edges' error also passes into the formation energies of charged states, and of those with a shallow or localised carrier."]}, "run_times": {"this_property": ["Our DFT code, r²SCAN single point (24 atoms, 40 k-points): 12 s on 4 vCPUs (Intel Xeon Platinum 8259CL).", "Our DFT code, HSE06 single point with band energies (24 atoms, 30 k-points, bands at 3 k-points): 61 s on 16 vCPUs (AMD EPYC).", "Our DFT code, r²SCAN single point with band energies (24 atoms, 108 k-points, bands at 4 k-points): 14 s on 4 vCPUs (AMD EPYC).", "Our DFT code, r²SCAN DFPT Γ-point phonons, permittivity and Born charges with their ground state (24 atoms, 40 k-points, further k-points of its own for the field's response): 39 s on 16 vCPUs (AMD EPYC).", "pydefect, finite-size charge corrections, 28 runs: 2 to 4 s each on 4 vCPUs, summing to 70 s.", "Its runs, timed or not, include those on the perfect crystal, and any on an element, but not those behind its hull of competing phases."]}}